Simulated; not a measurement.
{"formula": "LaIn2Al", "space_group": "P4/mmm", "property": "plasma frequency and Fermi velocity", "method": {"name": "r²SCAN", "program": "The DFT code and BoltzTraP2 26.3.1", "known_error": "In our tests on 28 metals, its plasma frequencies missed the measured ones by 13% in the median and were mostly too high, most of all in the magnets Fe and FeSn, at 1.7 and 2.6 times the measured."}, "notes": ["BoltzTraP2 interpolated the bands from 1200 irreducible k-points. The sums over the Fermi surface are at 300 K, without spin–orbit coupling. The plasma frequency is Drude's, unscreened. All electrons are taken to have one mean free path λ, which isn't calculated. Correlations that make electrons heavier are left out."], "values": {"plasma_frequency_eV": 5.84, "rms_fermi_velocity_1e5_m_per_s": 7.92, "resistivity_times_mean_free_path_1e-16_ohm_m2": 12.4, "lowest_plasma_frequency_eV": 5.47, "highest_plasma_frequency_eV": 6.02, "resistivity_times_mean_free_path_along_best_axis_1e-16_ohm_m2": 11.7, "resistivity_times_mean_free_path_along_worst_axis_1e-16_ohm_m2": 14.0}, "structure": {"cell": {"a": 4.639, "c": 4.727}, "sites": [["La", "1a", 0, 0, 0], ["In", "2e", 0, 0.5, 0.5], ["Al", "1c", 0.5, 0.5, 0]], "relaxed_in": "r²SCAN", "starting_structure": "a calculated one from the Alexandria database"}, "ground_state": {"method": "r²SCAN", "program": "dft", "energy_above_hull_meV_per_atom": 99, "magnetic_order": "none"}, "notes_on_the_results": {"notes": ["The plasma frequency is 6.02 eV in the ab plane and 5.47 along c, with a root mean square of 5.84. On their own k-mesh, these sums have 0.53 states per eV and atom at the Fermi level.", "The resistivity times λ is 11.7 × 10⁻¹⁶ Ω m² in the ab plane and 14.0 along c, with a harmonic mean of 12.4."]}, "run_times": {"this_property": ["r²SCAN single point with band energies, 6 runs (4 atoms, 432 k-points): from 8 s (bands at 80 k-points) to 35 s (bands at 320 k-points) on 4 vCPUs (Intel Xeon), summing to 86 s.", "r²SCAN single point with band energies (4 atoms, 432 k-points, bands at 1,200 k-points): 9 s on 16 vCPUs (AMD EPYC).", "BoltzTraP2, band interpolation and Boltzmann transport, 4 runs (4 atoms, 3 bands): from 7 s (80 irreducible k-points) to 14 s (1,200 irreducible k-points) on 4 vCPUs (Intel Xeon), summing to 39 s.", "Together these used 11 vCPU-minutes."]}}